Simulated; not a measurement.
{"formula": "LiVPt6", "space_group": "P4/mmm", "property": "magnetic ground state among collinear orders", "method": {"name": "r²SCAN", "program": "dft", "known_error": "On metals of V to Ni other than oxides and halides in our tests, it told rightly whether a magnet has a net moment or is an antiferromagnet in 82 of 96, made strong magnets' net moments 14% too large on average, and gave moments to 13 of 22 that have no magnetic order. Its competing phases and elements may have used any of our builds. Put on one zero, their energies agreed within 0.13 meV per atom in nine of ten, but about one magnetic run in fifty ended in another state."}, "notes": ["The moments are spins alone, and a site's is that within a sphere whose radius is about 0.4 of its atom's shortest bond.", "The values with spin–orbit coupling rest on a further run, with no atom moved and the spins started along c. All the others leave it out.", "Plain r²SCAN's moments in the antiferromagnetic metals that we tested were about right where the measured ones are large, but 1 to 2 μB too high where those are about 2 μB or less. Plain r²SCAN also gives moments, small or large, to many metals that have no magnetic order."], "caution": "Some of these results are doubtful; see the notes after them.", "structure": {"cell": {"a": 3.874, "c": 7.689}, "sites": [["Li", "1a", 0, 0, 0], ["V", "1b", 0, 0, 0.5], ["Pt", "1c", 0.5, 0.5, 0], ["Pt", "1d", 0.5, 0.5, 0.5], ["Pt", "4i", 0, 0.5, 0.2518]], "relaxed_in": "r²SCAN", "starting_structure": "a calculated one from the Alexandria database"}, "values": {"magnetic_order": "antiferromagnetic", "kind_of_order_is_decided_in_this_method": true, "net_moment_μB_per_formula_unit": 0.0, "site_moments_μB": {"V": [1.13, -1.13]}, "with_spin_orbit": {"sizes_of_spin_moments_μB": {"V": 1.08}}, "without_it_on_the_same_k_points": {"sizes_of_spin_moments_μB": {"V": 1.14}}, "list_of_orders": [{"order": "the ground state's order (spins opposed in all of the V–V pairs at 3.87 Å and all at 7.69 Å)", "energy_meV_per_magnetic_atom": -20}, {"order": "spins opposed in all of the V–V pairs at 3.87 Å and none at 7.69 Å", "energy_meV_per_magnetic_atom": -12.3}, {"order": "spins opposed in none of the V–V pairs at 3.87 Å and all at 7.69 Å", "energy_meV_per_magnetic_atom": -2.0}, {"order": "parallel spins", "energy_meV_per_magnetic_atom": 0}]}, "ground_state": {"method": "r²SCAN", "program": "dft", "energy_above_hull_meV_per_atom": 0}, "notes_on_the_results": {"notes": ["By their coarse meshes of k-points, the list's energies can be several meV off.", "Spins are opposed in all of the V–V pairs at 3.87 Å and in none at 5.48 Å. The spins form alternating (111) layers, 2.6 Å apart.", "This is the lowest state found from seven collinear starts. The list's distances and energies, per V, are from rougher runs with fewer k-points, on the structure relaxed from parallel spins. With the full k-points, and relaxed only where that promised a gain, this state lies 14.7 meV per V below parallel spins. Relaxing this order promised next to no gain, so its structure is the one to which the parallel start relaxed. The list leaves out further states, from +16.5 up."]}}